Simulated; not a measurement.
{"formula": "La3Ni7Ge4", "space_group": "C2/m", "property": "relaxed structure and formation energy", "method": {"name": "r²SCAN", "program": "dft", "known_error": "On alloys and other crystals with few anions or none in our tests, it missed measured formation enthalpies by 0.05 eV per atom and volumes by 1.5% on average. Its competing phases and elements may have used any of our builds. Put on one zero, their energies agreed within 0.13 meV per atom in nine of ten, but about one magnetic run in fifty ended in another state."}, "notes": ["A learned potential took the relaxation's first steps, and DFT finished it. No distortion of lower symmetry was looked for, except any that an order of spins or orbitals brings, so the crystal may be unstable against one.", "The hull is built from a list of measured and predicted phases of these elements, in the same method. Most of those were relaxed by a learned potential and then loosely by DFT, which in a few left the potential's cell as it was.", "In our tests the cohesive energies of 22 transition metals missed by 0.4 eV per atom on average, and a compound carries its elements' errors in proportion.", "The states at the Fermi level are averaged over about 0.1 eV.", "A label such as La1 counts that element's sites, in the structure's order.", "The formation energy is relative to double hcp La, ferromagnetic fcc Ni and diamond Ge.", "Our list of phases has no other structure of this formula, so none was compared."], "caution": "Some of these results are doubtful; see the notes after them.", "values": {"formation_energy_eV_per_atom": -0.508, "energy_above_hull_meV_per_atom": 88, "cohesive_energy_eV_per_atom": 4.78, "band_gap_eV": 0.0, "states_at_fermi_level_per_eV_per_atom": 0.57, "unenhanced_sommerfeld_coefficient_mJ_per_K2_per_mol_of_atoms": 1.35, "density_g_per_cm3": 7.9, "volume_Å3_per_atom": 16.78, "magnetic_order": "none", "dimensions_of_bonding": 3, "is_polar": false, "nearest_neighbours_Å": {"Ni–Ge": 2.32, "La–Ni": 2.9}, "neighbours": {"La1": "10 Ni (2 at 2.90, 4 at 2.93 and 4 at 3.40 Å), 6 Ge (2 at 2.96 and 4 at 3.26 Å) and 4 La (2 at 3.94 and 2 at 4.03 Å)", "La2": "8 Ni at 2.92 to 3.22 Å, 6 Ge at 3.09 to 3.32 Å and 3 La (1 at 3.94 and 2 at 4.03 Å) [2 more Ni at 3.63 to 3.99 Å]", "Ni1": "2 Ge at 2.32 Å (180° apart), 6 Ni (2 at 2.68 and 4 at 2.79 Å) and 4 La at 3.13 Å", "Ni2": "4 Ge (2 at 2.44, 1 at 2.50 and 1 at 2.77 Å), 3 Ni (2 at 2.47 and 1 at 2.68 Å) and 3 La (1 at 2.90 and 2 at 3.06 Å)", "Ni3": "3 Ge (1 at 2.47 and 2 at 2.59 Å), 1 Ni at 2.48 Å and 4 La (2 at 2.92 and 2 at 2.93 Å)", "Ni4": "3 Ge (2 at 2.43 and 1 at 2.56 Å), 5 Ni (2 at 2.47, 1 at 2.48 and 2 at 2.79 Å) and 4 La (1 at 2.94, 1 at 3.22 and 2 at 3.40 Å)", "Ge1": "6 Ni at 2.32 to 2.77 Å and 4 La (1 at 2.96, 2 at 3.09 and 1 at 3.25 Å)", "Ge2": "5 Ni at 2.44 to 2.56 Å, 2 Ge at 2.99 Å and 5 La (2 at 3.26, 2 at 3.31 and 1 at 3.32 Å)"}, "lowest_mixture_of_other_formulas": [{"formula": "LaNi4Ge", "space_group": "Cmmm", "share_of_atoms": 0.429, "formation_energy_eV_per_atom": -0.419, "structure_is_by_analogy": true}, {"formula": "La3Ni4Ge4", "space_group": "Immm", "share_of_atoms": 0.393, "formation_energy_eV_per_atom": -0.739, "structure_is_by_analogy": true}, {"formula": "LaNi2Ge2", "space_group": "I4/mmm", "share_of_atoms": 0.179, "formation_energy_eV_per_atom": -0.701, "structure_is_from": "the Materials Project"}], "energy_above_that_mixture_meV_per_atom": 88}, "structure": {"cell": {"a": 14.661, "b": 4.026, "c": 9.322, "beta": 121.35}, "sites": [["La", "2a", 0, 0, 0], ["La", "4i", 0.3084, 0, 0.3359], ["Ni", "2c", 0, 0, 0.5], ["Ni", "4i", 0.1224, 0, 0.8358], ["Ni", "4i", 0.3577, 0, 0.7595], ["Ni", "4i", 0.5101, 0, 0.7149], ["Ge", "4i", 0.0985, 0, 0.3698], ["Ge", "4i", 0.3223, 0, 0.9915]], "relaxed_in": "r²SCAN", "before_relaxation": {"source": "a calculated one from the Alexandria database", "space_group": "C2/m", "cell": {"a": 14.983, "b": 4.151, "c": 9.249, "beta": 125.05}, "sites": [["La", "2a", 0, 0, 0], ["La", "4i", 0.3165, 0, 0.3168], ["Ni", "2c", 0, 0, 0.5], ["Ni", "4i", 0.1214, 0, 0.8475], ["Ni", "4i", 0.3277, 0, 0.7057], ["Ni", "4i", 0.4979, 0, 0.7184], ["Ge", "4i", 0.1196, 0, 0.3967], ["Ge", "4i", 0.329, 0, 0.9826]]}}, "notes_on_the_results": {"notes": ["The crystal's relaxation moved far from the starting structure.", "No lower state came from starting with parallel or opposed spins."]}, "run_times": {"relaxation_and_ground_state": ["The learned potential PET-OMat, first guess at the structure, which DFT may not use (14 atoms): 10 s on 4 vCPUs (Intel Xeon).", "r²SCAN single point, 3 runs (14 atoms): from 28 s (144 k-points, light settings) to 50 s (48 k-points, spin-polarised) on 4 vCPUs (Intel Xeon), summing to 1.8 min.", "r²SCAN single point, 9 runs: from 8 s (14 atoms, 144 k-points, spin-polarised, light settings) to 50 s (28 atoms, 72 k-points, spin-polarised, light settings) on 16 vCPUs, summing to 3.5 min.", "r²SCAN relaxation, 2 runs (14 atoms): 21 s (160 k-points, 10 steps) and 23 s (189 k-points, 4 steps) on 16 vCPUs (AMD EPYC).", "r²SCAN single point with band energies (14 atoms, 200 k-points, bands at 270 k-points): 17 s on 16 vCPUs (AMD EPYC).", "Together these used 80 vCPU-minutes."]}}